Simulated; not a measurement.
{"formula": "Mg2Hf3Pt3", "space_group": "P6_3/mcm", "property": "electric field gradients and quadrupole couplings", "method": {"name": "r²SCAN", "program": "dft", "known_error": "These runs use's own PAW data, which differ from the ground state's."}, "notes": ["The gradients are for atoms at rest. Vzz is the tensor's principal value of largest size. A coupling is the size of eQVzz/h, for the isotope's tabulated quadrupole moment Q (Stone, IAEA, INDC(NDS)-0833, 2021).", "Spin–orbit coupling is left out, which can move the gradients at and beside Hf and Pt. In our tests it moved some heavy elements' by next to nothing, and Bi's in Bi₂Se₃ by over half.", "We haven't compared a gradient at Pt with measurement, so the known error doesn't cover it."], "caution": "Some of these results are doubtful; see the notes after them.", "structure": {"cell": {"a": 7.944, "c": 5.362}, "sites": [["Mg", "4d", "1/3", "2/3", 0], ["Hf", "6g", 0.2495, 0, 0.25], ["Pt", "6g", 0.6086, 0, 0.25]], "relaxed_in": "r²SCAN", "starting_structure": "a guess, made by putting other elements into another crystal's structure, and relaxing or resizing it with learned potentials"}, "values": {"sites": {"Mg": {"Vzz_1e21_V_per_m2": 0.02}, "Hf": {"Vzz_1e21_V_per_m2": -10.6, "asymmetry": 0.93, "isotope": "177Hf", "quadrupole_coupling_size_MHz": 866, "highest_NQR_line_MHz": 168}, "Pt": {"Vzz_1e21_V_per_m2": 12.4, "asymmetry": 0.23, "Vzz_axis": "at right angles to c"}}}, "ground_state": {"method": "r²SCAN", "program": "dft", "energy_above_hull_meV_per_atom": 0, "magnetic_order": "none"}, "notes_on_the_results": {"notes": ["By Löwdin's projections in the DFT code, Pt's d orbitals hold 9.03 electrons, and dxy + dx²−y² − (dxz + dyz)/2 − dz² is −0.12, with z along the axis of Vzz. These counts move charge from anions to cations, so they compare only between sites with like neighbours, and to about 0.03 electron. A positive imbalance makes Vzz more positive, but uneven p orbitals, which aren't counted, often outweigh it.", "The gradient at Pt is what is left of large parts that cancel.", "At Mg and Hf, a coarser mesh of k-points may change the gradient by up to a quarter, or by 0.04 × 10²¹ V/m² where it is small.", "At Mg the asymmetry comes out as 0.00, and 25Mg's coupling and highest NQR line as 0.077 and 0.023 MHz. Only Vzz is given as a value, and it shows only that the gradient is near zero, since in a metal so small a one may be mostly the k-mesh's noise.", "Where the asymmetry is near 1, Vzz's sign and axis say little."]}, "run_times": {"this_property": ["r²SCAN single point with electric field gradients (16 atoms, 768 k-points): 94 s on 4 vCPUs (Intel Xeon).", "r²SCAN single point with electric field gradients on a coarser k-mesh as a check (16 atoms, 441 k-points): 2.1 min on 4 vCPUs (Intel Xeon).", "r²SCAN single point (16 atoms, 441 k-points): 80 s on 4 vCPUs (Intel Xeon).", "Together these used 20 vCPU-minutes."]}}